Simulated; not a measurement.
{"formula": "LaNiI", "space_group": "P-3m1", "property": "relaxed structure and formation energy", "method": {"name": "r²SCAN+rVV10", "program": "dft", "known_error": "On layered crystals in our tests, it missed measured formation enthalpies by 0.08 eV per atom and volumes by 1.9% on average. Its competing phases and elements may have used any of our builds. Put on one zero, their energies agreed within 0.13 meV per atom in nine of ten, but about one magnetic run in fifty ended in another state."}, "notes": ["A learned potential took the relaxation's first steps, and DFT finished it. No distortion of lower symmetry was looked for, except any that an order of spins or orbitals brings, so the crystal may be unstable against one.", "The values with spin–orbit coupling rest on a further run, with no atom moved. All the others leave it out.", "The hull is built from a list of measured and predicted phases of these elements, in the same method. Most of those were relaxed by a learned potential and then loosely by DFT, which in a few left the potential's cell as it was.", "In our tests the cohesive energies of 22 transition metals missed by 0.4 eV per atom on average, and a compound carries its elements' errors in proportion.", "Our list of phases has no other structure of this formula, so none was compared."], "caution": "Some of these results are doubtful; see the notes after them.", "structure": {"cell": {"a": 4.179, "c": 11.641}, "sites": [["La", "2c", 0, 0, 0.1604], ["Ni", "2d", "1/3", "2/3", 0.0159], ["I", "2d", "1/3", "2/3", 0.6468]], "relaxed_in": "r²SCAN+rVV10", "before_relaxation": {"source": "a calculated one from the Alexandria database", "space_group": "P-3m1", "cell": {"a": 4.233, "c": 12.198}, "sites": [["La", "2c", 0, 0, 0.153], ["Ni", "2d", "1/3", "2/3", 0.0133], ["I", "2d", "1/3", "2/3", 0.6636]]}}, "values": {"formation_energy_eV_per_atom": -0.963, "energy_above_hull_meV_per_atom": 31, "cohesive_energy_eV_per_atom": 4.49, "band_gap_eV": 0.16, "gap_is_direct": false, "least_direct_gap_eV": 0.27, "density_g_per_cm3": 6.12, "volume_Å3_per_atom": 29.35, "magnetic_order": "none", "formation_energy_with_spin_orbit_eV_per_atom": -0.958, "band_gap_with_spin_orbit_eV": 0.17, "least_direct_gap_with_spin_orbit_eV": 0.27, "dimensions_of_bonding": 2, "is_polar": false, "nearest_neighbours_Å": {"Ni–Ni": 2.44, "La–Ni": 2.94, "La–I": 3.3}, "neighbours": {"La": "6 Ni (3 at 2.94 and 3 at 3.17 Å), 3 I at 3.30 Å and 1 La at 3.73 Å", "Ni": "3 Ni at 2.44 Å and 6 La (3 at 2.94 and 3 at 3.17 Å)", "I": "3 La at 3.30 Å [ILa₃ trigonal pyramid]"}, "lowest_mixture_of_other_formulas": [{"formula": "La2Ni2I", "space_group": "P-6m2", "share_of_atoms": 0.556, "formation_energy_eV_per_atom": -0.767, "structure_is_from": "the Materials Project"}, {"formula": "La2I5", "space_group": "P2_1/m", "share_of_atoms": 0.311, "formation_energy_eV_per_atom": -1.727, "structure_is_from": "the Materials Project"}, {"formula": "LaNi5", "space_group": "P6/mmm", "share_of_atoms": 0.133, "formation_energy_eV_per_atom": -0.229, "structure_is_from": "the Materials Project"}], "energy_above_that_mixture_meV_per_atom": 31}, "notes_on_the_results": {"notes": ["With a gap as narrow as this crystal's, r²SCAN+rVV10 can put the wrong valley lowest, as it does in Ge.", "Through its 3 I, La shares corners with 6 La (La–I–La 79°). That count leaves out Ni.", "The strongest bonds, judged by their lengths, form layers, and the shortest contact between those is I–I at 4.18 Å.", "The formation energy is relative to double hcp La, ferromagnetic fcc Ni and solid I₂.", "No lower state came from starting with parallel or opposed spins. The first, coarse run had moments, which died in the relaxation.", "The band gap is indirect, from a point near k = (0, 0.32, 0.5) to M. The least direct gap lies at a point near k = (0, 0.34, 0.35). Here k is in the reciprocal axes of the conventional cell.", "Spin–orbit coupling changes the gap by at most a third, and on average narrows the direct gaps by under a third of the least one, so the bands are taken not to be inverted by it.", "In r²SCAN+rVV10, a gap as narrow as this crystal's is often half the real one, or less."]}, "run_times": {"relaxation_and_ground_state": ["The learned potential PET-OMat, first guess at the structure, which DFT may not use (6 atoms): 8 s on 4 vCPUs (Intel Xeon).", "r²SCAN+rVV10 single point, 10 runs: from 3 s (6 atoms, 72 k-points, light settings) to 14 s (6 atoms, 288 k-points) on 4 vCPUs, summing to 79 s.", "r²SCAN+rVV10 relaxation, 3 runs (6 atoms): from 27 s (243 k-points, 4 steps) to 2.7 min (225 k-points, spin-polarised, 7 steps) on 4 vCPUs, summing to 4.2 min.", "r²SCAN+rVV10 single point with band energies (6 atoms, 144 k-points, bands at 124 k-points): 4 s on 16 vCPUs (AMD EPYC).", "r²SCAN+rVV10 single point with band energies, 2 runs (6 atoms, 144 k-points): 8 s (bands at 30 k-points) and 28 s (bands at 87 k-points) on 4 vCPUs.", "r²SCAN+rVV10+SOC single point with band energies (6 atoms, 72 k-points, bands at 11 k-points): 34 s on 4 vCPUs (AMD EPYC).", "r²SCAN+rVV10+SOC single point with band energies (6 atoms, 72 k-points, with a search for the band edges over many further k-points): 5 s on 16 vCPUs (AMD EPYC).", "Together these used 30 vCPU-minutes."]}}